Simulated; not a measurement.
{"formula": "LiLa4NiO8", "space_group": "Cmmm", "property": "refractive index and optical absorption", "method": {"name": "r²SCAN+U by independent particles, moved to HSE06's gap, without excitons, local fields, phonons or spin–orbit coupling", "program": "dft", "known_error": "We have no test on magnets, and in our tests on 54 other crystals with direct gaps over 1.2 eV, it missed the refractive index measured below the gap by 3% on average."}, "notes": ["In a magnet one shift for all transitions is crude, and those within an ion's own shell, which colour many such crystals, are missing. r²SCAN+U misplaces the f levels of La, so the transitions from or to them are unreliable.", "The onsets share the error of HSE06's gap. In our tests on 44 magnetic insulators of 3d metals, HSE06 missed the measured gap, mostly an edge of absorption, by 0.7 eV on average, and was usually too wide.", "The remaining notes are on the crystal's structure and ground state.", "In our tests on oxides, the gap in r²SCAN with a U missed measured ones by 0.5 eV on average, and was about as often too wide as too narrow.", "r²SCAN+U can choose the wrong magnetic order, or give one to a crystal that really has none."], "caution": "Some of these results are doubtful; see the notes after them.", "values": {"refractive_index_at_long_wavelengths": 2.13, "electronic_permittivity": 4.53, "refractive_index_at_589_nm": 2.18, "refractive_index_at_589_nm_by_polarisation": {"along a": 2.18, "along b": 2.19, "along c": 2.18}, "birefringence_at_long_wavelengths": 0.019, "birefringence_at_589_nm": 0.014, "abbe_number": 28, "onset_of_direct_absorption_at_1_per_μm_eV": 3.76, "onset_above_band_gap_eV": 0.12, "onset_of_direct_absorption_at_10_per_μm_eV": 4.05, "direct_absorption_at_589_nm_per_μm": 0, "efficiency_of_an_ideal_solar_cell_0.5_μm_thick_by_direct_absorption_percent": 0.4}, "structure": {"cell": {"a": 5.312, "b": 12.866, "c": 5.315}, "sites": [["Li", "2a", 0, 0, 0], ["La", "4i", 0, 0.3628, 0], ["La", "4j", 0, 0.1364, 0.5], ["Ni", "2c", 0.5, 0, 0.5], ["O", "4i", 0, 0.1799, 0], ["O", "4j", 0, 0.3244, 0.5], ["O", "8o", 0.2543, 0, 0.2565]], "relaxed_in": "r²SCAN+U (U = 2.4 eV on Ni)", "starting_structure": "a calculated one from the Materials Project"}, "ground_state": {"method": "r²SCAN+U", "program": "dft", "energy_above_hull_meV_per_atom": 0, "magnetic_order": "antiferromagnetic"}, "notes_on_the_results": {"notes": ["Every transition is moved up by 1.51 eV, which makes the least direct gap 3.64 eV, as in HSE06. That is also its band gap.", "The transition across r²SCAN+U's least direct gap is forbidden or nearly so: its Kane energy 2|p|²/m is under 0.01 eV. No transition at that point up to 3.0 eV higher has a mean Kane energy of 1 eV.", "Some polarisation reaches 1 per μm at 3.74 eV, and at 3.88 eV all of them do, a spread of 0.14 eV. By axis, it is first reached at 3.76 eV along a, 3.79 eV along b and 3.74 eV along c.", "Up to 11 eV, the mean ε₂, smoothed, has 5 peaks, of which the lowest in energy and the most prominent are 1.5 at 4.2 eV, 2.0 at 5.5 eV, 5.3 at 7.5 eV and 8.1 at 10.0 eV.", "The order of its spins splits polarisations that the given structure makes alike, so the spread of the onsets is unsure, and the birefringence may owe something to that order."]}, "run_times": {"this_property": ["HSE06 single point with band energies (28 atoms, 18 k-points, bands at 6 k-points, spin-polarised): 91 s on 16 vCPUs (AMD EPYC).", "r²SCAN+U single point with independent-particle optics, 2 runs (28 atoms, 150 k-points, spin-polarised): 69 s (1 k-point for the optics, 146 empty bands) and 49 min (186 empty bands) on 16 vCPUs (AMD EPYC).", "Together these used 14 vCPU-hours."]}}